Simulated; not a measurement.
{"material": "amorphous Ge₅Te₇₉Se₁₆", "nominal_atomic_percent": {"Ge": 5.0, "Se": 16.0, "Te": 79.0}, "how_its_cells_were_made": "A learned potential (a NEP) cooled 6 melts of about 100 atoms (starting temperature 1200 K) at 0.7 to 2.1 K/ps, under 0.3 GPa, and another, PET-MAD, annealed them. VASP, in r²SCAN+rVV10 without spin, then relaxed each glass's atoms and volume at 0 K. The melts were cooled under a load, which was chosen to bring six trial glasses near their measured densities. So fast a quench leaves more disorder than a real glass has, and the composition may really crystallise or unmix.", "cell": "Number 3 of 6. One cell's values scatter about the glass's.", "atoms_in_the_cell": {"Ge": 5, "Se": 16, "Te": 79}, "structure": {"method": "A learned potential's quench, last relaxed in r²SCAN+rVV10 by our DFT code.", "cubic_cell_side_angstrom": 15.274, "positions_angstrom": {"Ge": [[7.83, 14.72, 5.69], [4.67, 0.19, 10.39], [4.16, 12.25, 8.73], [7.51, 14.09, 0.24], [5.24, 3.86, 11.33]], "Se": [[5.31, 10.22, 8.26], [11.35, 0.43, 6.82], [5.2, 2.33, 9.48], [4.98, 6.03, 10.33], [5.13, 14.86, 12.63], [10.15, 6.05, 14.38], [8.09, 12.4, 6.13], [10.97, 1.67, 4.87], [5.76, 12.56, 0.49], [2.86, 11.97, 10.78], [5.75, 14.02, 8.82], [7.89, 1.12, 7.33], [10.68, 0.46, 14.3], [9.41, 12.83, 0.77], [4.55, 4.1, 3.37], [1.79, 3.77, 0.86]], "Te": [[1.44, 15.16, 13.08], [1.04, 9.4, 14.97], [10.82, 8.29, 4.88], [8.22, 8.6, 1.97], [9.84, 9.54, 12.54], [2.46, 0.13, 7.13], [2.56, 12.69, 6.63], [1.79, 8.09, 8.64], [1.31, 6.41, 0.47], [9.57, 4.5, 6.2], [4.34, 1.37, 5.14], [3.73, 9.99, 14.34], [6.95, 4.8, 2.88], [11.05, 3.16, 1.91], [0.84, 12.54, 13.96], [13.88, 6.29, 6.91], [12.53, 6.85, 13.25], [8.25, 12.32, 3.38], [6.16, 7.73, 3.58], [13.55, 14.45, 6.27], [11.52, 10.62, 3.39], [9.67, 10.25, 8.37], [15.05, 2.14, 6.66], [15.0, 2.23, 0.62], [13.75, 10.29, 6.89], [2.07, 15.13, 10.23], [0.22, 11.17, 8.95], [10.0, 0.78, 10.19], [4.76, 7.04, 14.98], [7.43, 8.79, 11.34], [8.36, 6.24, 7.98], [3.69, 13.88, 1.57], [1.65, 5.47, 5.56], [14.92, 12.89, 2.76], [1.15, 2.94, 4.42], [14.42, 5.3, 9.55], [11.81, 12.23, 6.46], [11.23, 2.17, 12.3], [3.72, 9.6, 11.56], [14.68, 9.8, 11.2], [11.73, 4.4, 9.88], [7.72, 15.02, 12.97], [3.01, 10.46, 2.41], [8.58, 3.85, 9.66], [5.6, 4.25, 15.06], [6.41, 11.33, 11.7], [13.86, 15.15, 9.54], [9.46, 14.96, 3.62], [8.45, 8.84, 6.15], [11.3, 9.79, 0.7], [7.35, 2.96, 5.44], [13.35, 4.06, 14.4], [0.74, 6.71, 12.99], [10.28, 5.85, 1.6], [13.62, 3.37, 3.01], [4.38, 5.01, 5.9], [14.43, 8.89, 3.49], [5.5, 14.29, 4.52], [11.82, 8.77, 8.87], [1.2, 15.14, 2.94], [5.15, 10.46, 4.18], [4.47, 1.15, 0.82], [3.51, 9.29, 6.64], [12.34, 13.68, 2.13], [7.12, 0.96, 1.74], [13.7, 11.89, 12.75], [12.83, 3.9, 5.98], [10.71, 6.92, 11.01], [13.56, 8.1, 0.81], [14.06, 0.91, 12.18], [0.03, 4.05, 12.4], [3.59, 3.49, 13.26], [7.24, 8.09, 14.61], [7.64, 4.25, 12.26], [1.84, 8.1, 3.56], [11.49, 13.74, 10.33], [9.08, 12.36, 12.22], [3.03, 5.57, 8.72], [12.97, 14.56, 14.75]]}}, "density": {"method": "The volume that VASP's r²SCAN+rVV10 gave after the learned potential's quench.", "known_error": "It was about 4% under the measured density in 32 chalcogenide glasses and films.", "g_per_cm3": 5.46}, "thermal_conductivity": {"method": "Calculated by the harmonic theory of Allen and Feldman, in r²SCAN+rVV10 without spin, by our plane-wave PAW DFT code. That relaxed the cell's atoms again at its volume, to 0.003 eV/Å, and found its force constants by perturbation theory, at 300 eV and Γ. They were interpolated to 4×4×4 wavevectors. The long-ranged forces of the Born charges are left out in this cell, where the filled and empty levels at that k-point, which may be a defect's, lie within 0.5 eV, and the levels there are smeared by 0.05 eV. A mode's diffusivity sums its couplings to the others by the heat flux, and we gave that sum's delta function a Gaussian's standard deviation of 0.26 meV, which is four spacings of the lower half of the modes. The modes have Bose–Einstein statistics, and the structure is frozen at every temperature. Anharmonicity, the long free paths of sound waves, any electrons' heat and a film's interfaces are left out.", "known_error": "It usually reads low, and it failed its check on changes. For about 35 chalcogenide glasses and films at room temperature, it gave a median of about 0.75 of the measured value, and 0.6 to 1.15 for eight in ten. Most bulk selenides read about 0.7, as did Ge₂Sb₂Te₅, the best-measured film, while one laboratory's films and two Te-rich glasses mostly read high. It followed the changes among bulk Ge–Ga–Se glasses, but among like tellurides it did worse than assuming none. Other temperatures are unchecked, and many such glasses soften or crystallise below 600 K.", "cautions": ["Some of these results are doubtful; see the notes after them."], "at_300_k_w_per_m_k": 0.14, "along_x_y_and_z_at_300_k_w_per_m_k": [0.138, 0.148, 0.135], "by_temperature_w_per_m_k": {"100 K": 0.133, "150 K": 0.137, "200 K": 0.139, "250 K": 0.14, "300 K": 0.14, "400 K": 0.141, "500 K": 0.141, "600 K": 0.141}, "notes_on_the_results": {"cautions": ["In this cell, some interpolated modes away from Γ are imaginary, and are left out."]}}, "notes_on_the_results": {"remarks": ["1 of the 6 melts showed Bragg peaks at first, and ended amorphous only when cooled again, faster."]}, "run_times": ["r²SCAN+rVV10 relaxation, perturbation theory and Allen–Feldman sums in our DFT code (100 atoms): 3,164 s on 16 vCPUs (AMD EPYC)."]}